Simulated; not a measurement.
{"formula": "CaTaO2N", "space_group": "Pmc2_1", "property": "relaxed structure and ground state", "method": {"name": "RPBE", "program": "dft", "in_general": "The crystal is relaxed with density functional theory in a plane-wave PAW code, using RPBE, a GGA functional, with spin. DFT starts from a learned potential's guess (PET-MAD or PET-OMat) where that lies near the starting structure, and from the starting structure too where the guess goes far. A few collinear magnetic orders are tried wherever a moment survives, and the relaxation keeps the starting symmetry unless such an order lowers it. All this is at 0 K, for perfectly ordered crystals, without zero-point energy, spin–orbit coupling, a Hubbard U or long-range dispersion forces.", "caveats": ["The real crystal has O and N mixed. This is an ordered model of it."]}, "values": {"volume_Å3_per_atom": 12.92, "density_g_per_cm3": 6.87, "formation_energy_eV_per_atom": -2.218, "band_gap_eV": 1.97, "least_direct_gap_eV": 2.04, "magnetic_order": "none"}, "structure": {"cell": {"a": 7.893, "b": 5.658, "c": 5.784}, "sites": [["Ca", "2a", 0, 0.2355, 0], ["Ca", "2b", 0.5, 0.2551, 0.0757], ["Ta", "4c", 0.2543, 0.266, 0.5451], ["O", "2a", 0, 0.3295, 0.535], ["O", "2b", 0.5, 0.1574, 0.4957], ["O", "4c", 0.2049, 0.0338, 0.2219], ["N", "4c", 0.2939, 0.4667, 0.805]], "relaxed_in": "RPBE", "starting_structure": "a calculated one from the Materials Project", "before_relaxation": {"space_group": "Pmc2_1", "cell": {"a": 7.858, "b": 5.597, "c": 5.715}, "sites": [["Ca", "2a", 0, 0.2321, 0], ["Ca", "2b", 0.5, 0.2577, 0.0868], ["Ta", "4c", 0.2541, 0.2654, 0.5494], ["O", "2a", 0, 0.332, 0.5555], ["O", "2b", 0.5, 0.1533, 0.5084], ["O", "4c", 0.202, 0.0376, 0.2414], ["N", "4c", 0.296, 0.4643, 0.8212]]}}, "notes_on_the_results": {"notes": ["Relaxed CaTaO₂N: space group Pmc2_1, 20 atoms in the primitive cell, 12.92 Å³ per atom, 6.87 g/cm³", "Neighbours: Ca1 has 8 O (6 at 2.36 to 2.74 and 2 at 3.14 to 3.20 Å) and 2 N at 2.89 Å [2 more N at 3.37 Å]. Ca2 has 4 O (1 at 2.38, 1 at 2.49 and 2 at 2.78 Å) and 4 N (2 at 2.56 and 2 at 2.62 Å). Ta has 2 N at 1.91 and 2.08 Å and 4 O (3 at 2.02 to 2.05 and 1 at 2.32 Å) [TaN₂O₄ octahedron, uneven bonds, angles 83 to 98°]. O1 has 2 Ta at 2.04 Å (159° apart) and 4 Ca (2 at 2.47 to 2.74 and 2 at 3.14 to 3.20 Å). O2 has 2 Ta at 2.05 Å (141° apart) and 2 Ca at 2.38 and 2.49 Å. O3 has 2 Ta at 2.02 and 2.32 Å and 3 Ca (1 at 2.36, 1 at 2.74 and 1 at 2.78 Å). N has 2 Ta at 1.91 and 2.08 Å (159° apart) and 3 Ca (1 at 2.56, 1 at 2.62 and 1 at 2.89 Å). The shortest Ca–Ta distance is 3.31 Å, Ta–Ta 3.88 Å and Ca–Ca 3.93 Å.", "Formation energy: −2.218 eV per atom, from fcc Ca (space group Fm-3m), bcc Ta (space group Im-3m), O₂ molecules and N₂ molecules.", "Magnetism: no moments survive from a start with parallel spins.", "Band gap (RPBE): 1.97 eV, indirect, from the zone-boundary point k = (0.5, 0, 0) to Γ. The least direct gap is 2.04 eV, at Γ. Here k is in the reciprocal axes of the conventional cell."]}, "run_times": {"this_calculation": ["The learned potential PET-MAD, first guess at the structure, which DFT may not use (20 atoms): 10 s on 4 vCPUs (AMD EPYC).", "RPBE single point, 2 runs (20 atoms): 14 s (36 k-points, spin-polarised) and 20 s (150 k-points) on 4 vCPUs (AMD EPYC).", "RPBE relaxation (20 atoms, 36 k-points, 8 steps): 18 s on 4 vCPUs (AMD EPYC).", "RPBE single point with band energies (20 atoms, 36 k-points, bands at 72 k-points): 30 s on 16 vCPUs (Intel Xeon).", "RPBE single point with band energies (20 atoms, 36 k-points, bands at 25 k-points): 13 s on 4 vCPUs (AMD EPYC).", "Together these used 13 vCPU-minutes."]}}